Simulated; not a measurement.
{"formula": "Ba3SrCa2Mo2O12", "space_group": "P-4m2", "property": "effective masses", "method": {"name": "r²SCAN without spin–orbit coupling or phonons, as the bare bands' conductivity masses, averaged over each edge's carriers at 300 K", "program": "The DFT code and BoltzTraP2 26.3.1", "known_error": "In our tests against HSE06 with spin–orbit coupling, r²SCAN's mean masses were 8% off for the electrons of 12 semiconductors and 13% off for the holes of nine, which were mostly too light."}, "notes": ["A carrier's mass is the harmonic mean over directions.", "The distance to the next band is the least at one k-point, among the states within 0.1 eV of the edge.", "The calculated cell is nearly 2 copies of a smaller one. That folds the bands, so the next band can be the same one, brought from another wavevector.", "The remaining notes are on the crystal's structure and ground state.", "The gap in r²SCAN is typically 20 to 30% too narrow, by our tests."], "structure": {"cell": {"a": 5.909, "c": 8.354}, "sites": [["Ba", "1a", 0, 0, 0], ["Ba", "1b", 0.5, 0.5, 0], ["Ba", "1c", 0.5, 0.5, 0.5], ["Sr", "1d", 0, 0, 0.5], ["Ca", "2g", 0, 0.5, 0.2493], ["Mo", "2g", 0, 0.5, 0.7463], ["O", "2g", 0, 0.5, 0.5184], ["O", "2g", 0, 0.5, 0.9771], ["O", "8l", 0.2281, 0.2693, 0.7462]], "relaxed_in": "r²SCAN", "starting_structure": "a calculated one from the Materials Project"}, "values": {"electron_mass_mₑ": 1.0, "electron_density_of_states_mass_mₑ": 2.0, "effective_density_of_conduction_states_at_300_K_per_cm3": 7.1e+19, "distance_to_the_next_conduction_band_eV": 0.02, "hole_mass_mₑ": 2.5, "hole_masses_by_direction_mₑ": {"in the ab plane": 2.5, "along c": 2.6}, "hole_density_of_states_mass_mₑ": 7.6, "effective_density_of_valence_states_at_300_K_per_cm3": 5.3e+20, "distance_to_the_next_valence_band_eV": 0.0}, "ground_state": {"method": "r²SCAN", "program": "dft", "energy_above_hull_meV_per_atom": 18, "magnetic_order": "none"}, "notes_on_the_results": {"notes": ["Three bands meet at the valence top."]}, "run_times": {"this_property": ["r²SCAN single point with band energies (20 atoms, 36 k-points, bands at 30 k-points): 34 s on 4 vCPUs (AMD EPYC).", "r²SCAN single point with band energies, 4 runs (20 atoms, 36 k-points): from 27 s (bands at 239 k-points) to 47 s (bands at 320 k-points) on 16 vCPUs (AMD EPYC), summing to 2.4 min.", "BoltzTraP2, band interpolation and Boltzmann transport (20 atoms, 12 bands, 445 irreducible k-points): 8 s on 4 vCPUs (AMD EPYC).", "Together these used 41 vCPU-minutes."]}}